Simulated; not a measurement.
{"formula": "CuAlBr2Cl2", "space_group": "C2", "property": "refractive index and optical absorption", "method": {"name": "r²SCAN+rVV10 by independent particles, moved to HSE06's gap, without excitons, local fields, phonons or spin–orbit coupling", "program": "dft", "known_error": "In our tests on 54 crystals with direct gaps over 1.2 eV, it missed the refractive index measured below the gap by 3% on average, while Abbe numbers were about a quarter too high, and absorption near the edge was often only half the measured."}, "notes": ["The onsets rest on HSE06's gap, which is too narrow in such halides, and leave out excitons, which lower a real edge and so take back part of that error. In our tests on five, that gap lay from 1.5 eV under the measured edge of absorption to 0.3 above it.", "The remaining notes are on the crystal's structure and ground state.", "r²SCAN binds monovalent Cu in halides too weakly against divalent Cu and the metal, by 0.3 to 0.5 eV for each Cu atom in our tests against measurement. So it makes the real CuCl, CuBr and CuI unstable, and halides with less Cu too stable.", "r²SCAN+rVV10 puts Cu's and Ag's filled d levels too high, so such a compound's gap is typically 1 to 2 eV too narrow, and can close."], "values": {"refractive_index_at_long_wavelengths": 1.8, "electronic_permittivity": 3.22, "refractive_index_at_589_nm": 1.82, "refractive_index_at_589_nm_by_polarisation": {"at 21° from a": 1.81, "along b": 1.83, "at 25° from c": 1.83}, "birefringence_at_long_wavelengths": 0.019, "birefringence_at_589_nm": 0.02, "abbe_number": 38, "onset_of_direct_absorption_at_1_per_μm_eV": 4.57, "onset_above_band_gap_eV": 0.19, "onset_of_direct_absorption_at_10_per_μm_eV": 5.79, "direct_absorption_at_589_nm_per_μm": 0, "efficiency_of_an_ideal_solar_cell_0.5_μm_thick_by_direct_absorption_percent": 0.0}, "structure": {"cell": {"a": 7.816, "b": 10.26, "c": 5.465, "beta": 135.25}, "sites": [["Cu", "2a", 0, 0, 0], ["Al", "2b", 0, 0.7598, 0.5], ["Br", "4c", 0.2396, 0.6325, 0.9956], ["Cl", "4c", 0.2314, 0.8779, 0.5055]], "relaxed_in": "r²SCAN+rVV10", "starting_structure": "a calculated one from the Open Quantum Materials Database"}, "ground_state": {"method": "r²SCAN+rVV10", "program": "dft", "energy_above_hull_meV_per_atom": 26, "magnetic_order": "none"}, "notes_on_the_results": {"notes": ["Every transition is moved up by 1.35 eV, which makes the least direct gap 4.40 eV, as in HSE06. The band gap in HSE06 is 4.38 eV, and without phonons nothing is absorbed between the two.", "The transition across r²SCAN+rVV10's least direct gap, at Γ, is weak: its Kane energy 2|p|²/m is 0.37 eV, as a mean over polarisations. The first transition at that point whose mean Kane energy is 1 eV or more lies 2.28 eV higher.", "Some polarisation reaches 1 per μm at 4.48 eV, and at 4.59 eV all of them do, a spread of 0.11 eV. The first polarisation lies at 23° from a and the last at 28° from c, 84° apart.", "Up to 11 eV, the mean ε₂, smoothed by 0.1 eV, has peaks of 1.7 at 6.4 eV and 5.7 at 9.6 eV."]}, "run_times": {"this_property": ["HSE06 single point with band energies (6 atoms, 32 k-points, bands at 3 k-points): 15 s on 16 vCPUs (Intel Xeon).", "r²SCAN+rVV10 single point with independent-particle optics (6 atoms, 5×5×5 k-mesh, 54 bands, k·p interpolation between the k-points): 43 s on 4 vCPUs (Intel Xeon).", "r²SCAN+rVV10 single point with independent-particle optics (6 atoms, 5×5×5 k-mesh, 1 k-point for the optics, 13 empty bands): 33 s on 4 vCPUs (Intel Xeon).", "Together these used 9.1 vCPU-minutes."]}}